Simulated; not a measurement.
{"formula": "ScSeAt", "space_group": "Pmmn", "property": "refractive index and optical absorption", "method": {"name": "r²SCAN with spin–orbit coupling, by independent particles, with the shift that would give HSE06's gap without the coupling, and without excitons, local fields or phonons", "program": "dft", "known_error": "In our tests it missed 15 measured gaps of compounds of Tl, Pb or Bi by 0.4 eV on average, mostly too low, and eight refractive indices were 4% too high."}, "notes": ["Each transition is smeared by 0.1 eV, which limits how well an onset is placed.", "Local fields would lower the index and the absorption most for light polarised perpendicular to its layers. In our tests on four layered semiconductors, that index less the one within the layers was 0.2 to 0.6 too high, so a large birefringence may be half the real one, and a small one many times too small or of the wrong sign.", "The remaining notes are on the crystal's structure and ground state.", "Nearly all the compounds of At from which the hull is built are copies of like elements' compounds, so a missing competing phase is likelier than usual.", "Spin–orbit coupling, left out unless a result names it, is strong in At. In our r²SCAN tests it raised four astatides' formation energies by 0.2 eV per At atom, lowered KAtF₄'s by as much, and narrowed the astatides' gaps by up to 0.9 eV.", "The gap in r²SCAN+rVV10 is typically 20 to 30% too narrow, by our tests.", "With spin–orbit coupling a gap in r²SCAN+rVV10 is usually too narrow, so it needn't be nearer the real one than the gap without."], "caution": "Some of these results are doubtful; see the notes after them.", "values": {"refractive_index_at_long_wavelengths": 2.67, "electronic_permittivity": 7.12, "refractive_index_at_589_nm": 3.32, "refractive_index_at_589_nm_by_polarisation": {"along a": 3.69, "along b": 3.15, "along c": 3.09}, "birefringence_at_long_wavelengths": 0.232, "birefringence_at_589_nm": 0.606, "abbe_number": null, "onset_of_direct_absorption_at_1_per_μm_eV": 1.8, "onset_above_band_gap_eV": 0.35, "onset_of_direct_absorption_at_10_per_μm_eV": 2.25, "direct_absorption_at_589_nm_per_μm": 4.8, "efficiency_of_an_ideal_solar_cell_0.5_μm_thick_by_direct_absorption_percent": 22.0}, "structure": {"origin_choice": 2, "cell": {"a": 4.016, "b": 5.34, "c": 9.018}, "sites": [["Sc", "2a", 0.25, 0.25, 0.1123], ["Se", "2b", 0.25, 0.75, 0.0881], ["At", "2b", 0.25, 0.75, 0.6441]], "relaxed_in": "r²SCAN+rVV10", "starting_structure": "a guess, made by putting other elements into another crystal's structure, with its cell estimated from like compounds, by learned potentials and a fit to DFT's volumes"}, "ground_state": {"method": "r²SCAN+rVV10", "program": "dft", "energy_above_hull_meV_per_atom": 0, "magnetic_order": "none"}, "notes_on_the_results": {"notes": ["Every transition is moved up by 0.52 eV, which without the coupling would make the least direct gap 2.08 eV, as in HSE06. The coupling narrows r²SCAN's least direct gap by 0.52 eV, to 1.04 eV, which the shift makes 1.56 eV. It narrows r²SCAN's band gap by 0.52 eV, and the same change turns the 1.97 eV in HSE06 into 1.45 eV.", "Some polarisation reaches 1 per μm at 1.71 eV, and at 2.08 eV all of them do, a spread of 0.37 eV. By axis, it is first reached at 1.78 eV along a, 1.71 eV along b and 2.08 eV along c.", "Up to 9 eV, the mean ε₂, smoothed by 0.1 eV, has peaks of 7.0 at 2.7 eV, 6.6 at 3.9 eV, 6.7 at 5.0 eV and 5.2 at 7.2 eV.", "Light of 589 nm lies above the direct gap, so the index there is the real part of a complex one, which we haven't tested and which can change fast with the wavelength. The mean index rises by 0.2236 from 656 to 486 nm, for an Abbe number of 10.4, which doesn't count, since the crystal absorbs at or near those wavelengths.", "Sunlight (AM1.5G) offers 30.9 mA/cm² above the band gap of 1.45 eV, of which a film 500 nm thick on a mirror, with no reflection at its front, absorbs 20.9 by direct transitions. With only the radiative loss of a perfect absorber with that gap, a film's efficiency would be 22.0%.", "Without the coupling, by the same functional and shift, absorption would reach 1 per μm at 2.29 eV, which is 0.32 eV above its band gap of 1.97 eV; the spread between polarisations would be 0.41 eV; at 589 nm the absorption would be 0.01 per μm and the index 2.98; a film's efficiency would be 15.0%."]}, "run_times": {"this_property": ["r²SCAN single point, 2 runs (6 atoms): 5 s (48 k-points) and 26 s (210 k-points) on 4 vCPUs (Intel Xeon).", "r²SCAN single point with band energies, 2 runs (6 atoms, 48 k-points): 7 s (bands at 21 k-points) and 14 s (bands at 85 k-points) on 4 vCPUs (Intel Xeon).", "HSE06 single point with band energies (6 atoms, 105 k-points, bands at 7 k-points): 36 s on 16 vCPUs (Intel Xeon).", "r²SCAN+SOC single point with band energies (6 atoms, 48 k-points, with a search for the band edges over many further k-points): 2.2 min on 16 vCPUs (Intel Xeon).", "r²SCAN+SOC single point with independent-particle optics (6 atoms, 216 k-points, 5,832-point k-mesh for the optics, 90 empty bands): 15 min on 32 vCPUs (AMD EPYC).", "r²SCAN single point with independent-particle optics (6 atoms, 216 k-points, 5,832-point k-mesh for the optics, 45 empty bands): 3.4 min on 16 vCPUs (Intel Xeon).", "r²SCAN single point with independent-particle optics (6 atoms, 108 k-points, 45 empty bands, k·p interpolation between the k-points): 2.8 min on 4 vCPUs (Intel Xeon).", "Together these used 9.9 vCPU-hours."]}}